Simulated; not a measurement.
{"formula": "YNiSiC", "space_group": "P4/nmm", "property": "relaxed structure and formation energy", "method": {"name": "r²SCAN", "program": "dft", "known_error": "On alloys and other crystals with few anions or none in our tests, it missed measured formation enthalpies by 0.05 eV per atom and volumes by 1.5% on average. Its competing phases and elements may have used any of our builds. Put on one zero, their energies agreed within 0.13 meV per atom in nine of ten, but about one magnetic run in fifty ended in another state."}, "notes": ["A learned potential took the relaxation's first steps, and DFT finished it. No distortion of lower symmetry was looked for, except any that an order of spins or orbitals brings, so the crystal may be unstable against one.", "The hull is built from a list of measured and predicted phases of these elements, in the same method. Most of those were relaxed by a learned potential and then loosely by DFT, which in a few left the potential's cell as it was.", "In our tests the cohesive energies of 22 transition metals missed by 0.4 eV per atom on average, and a compound carries its elements' errors in proportion.", "The states at the Fermi level are averaged over about 0.1 eV.", "Our list of phases has no other structure of this formula, so none was compared."], "values": {"formation_energy_eV_per_atom": -0.638, "energy_above_hull_meV_per_atom": 63, "cohesive_energy_eV_per_atom": 5.9, "band_gap_eV": 0.0, "states_at_fermi_level_per_eV_per_atom": 0.36, "unenhanced_sommerfeld_coefficient_mJ_per_K2_per_mol_of_atoms": 0.84, "density_g_per_cm3": 5.42, "volume_Å3_per_atom": 14.37, "magnetic_order": "none", "dimensions_of_bonding": 3, "is_polar": false, "nearest_neighbours_Å": {"Si–C": 1.79, "Ni–Si": 2.29, "Y–C": 2.4}, "neighbours": {"Y": "5 C (1 at 2.40 and 4 at 2.58 Å), 4 Si at 3.09 Å, 4 Ni at 3.58 Å and 8 Y (4 at 3.59 and 4 at 3.65 Å)", "Ni": "4 Si at 2.29 Å and 4 Ni at 2.58 Å", "Si": "1 C at 1.79 Å, 4 Ni at 2.29 Å and 4 Y at 3.09 Å", "C": "1 Si at 1.79 Å and 5 Y (1 at 2.40 and 4 at 2.58 Å) [CSiY₅ octahedron]"}, "shortest_distances_of_other_pairs_Å": {"Si–Si": 3.65}, "lowest_mixture_of_other_formulas": [{"formula": "YNi2Si2", "space_group": "I4/mmm", "share_of_atoms": 0.625, "formation_energy_eV_per_atom": -0.873, "structure_is_from": "the Materials Project"}, {"formula": "Y4C7", "space_group": "P2_1/c", "share_of_atoms": 0.344, "formation_energy_eV_per_atom": -0.451, "structure_is_from": "the Materials Project"}, {"formula": "C", "share_of_atoms": 0.031}], "energy_above_that_mixture_meV_per_atom": 63}, "structure": {"origin_choice": 2, "cell": {"a": 3.647, "c": 8.647}, "sites": [["Y", "2c", 0.25, 0.25, 0.3559], ["Ni", "2a", 0.75, 0.25, 0], ["Si", "2c", 0.25, 0.25, 0.8406], ["C", "2c", 0.25, 0.25, 0.6339]], "relaxed_in": "r²SCAN", "before_relaxation": {"source": "a calculated one from the Alexandria database", "space_group": "P4/nmm", "origin_choice": 2, "cell": {"a": 3.66, "c": 8.692}, "sites": [["Y", "2c", 0.25, 0.25, 0.3563], ["Ni", "2a", 0.75, 0.25, 0], ["Si", "2c", 0.25, 0.25, 0.8388], ["C", "2c", 0.25, 0.25, 0.6323]]}}, "notes_on_the_results": {"notes": ["Through its 5 C, Y shares edges with 8 Y, and corners with 4 Y (Y–C–Y 176°). That count leaves out Ni and Si.", "The formation energy is relative to hcp Y (ferromagnetic in r²SCAN, unlike the real metal; the moments lower that metal by about 40 meV per Y atom), ferromagnetic fcc Ni, diamond Si and graphite.", "No lower state came from starting with parallel or opposed spins."]}, "run_times": {"relaxation_and_ground_state": ["The learned potential PET-OMat, first guess at the structure, which DFT may not use (8 atoms): 11 s on 4 vCPUs (AMD EPYC).", "r²SCAN single point, 10 runs: from 8 s (8 atoms, 294 k-points, light settings) to 29 s (16 atoms, 144 k-points, spin-polarised, light settings) on 4 vCPUs (Intel Xeon), summing to 2.5 min.", "r²SCAN single point, 2 runs (16 atoms, spin-polarised, light settings): 8 s (147 k-points) and 16 s (150 k-points) on 16 vCPUs (Intel Xeon).", "r²SCAN relaxation (8 atoms, 294 k-points, 6 steps): 19 s on 4 vCPUs (Intel Xeon).", "r²SCAN single point with band energies (8 atoms, 384 k-points, bands at 186 k-points): 17 s on 4 vCPUs (Intel Xeon).", "Together these used 20 vCPU-minutes."]}}